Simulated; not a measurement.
{"formula": "CeCu2In", "space_group": "Fm-3m", "property": "magnetic ground state among collinear orders", "method": {"name": "r²SCAN", "program": "dft", "known_error": "On compounds of Ce, Yb and the actinides in our tests, it told rightly whether a magnet has a net moment or is an antiferromagnet in 29 of 41, and gave moments to 30 of 43 that have no magnetic order."}, "notes": ["The moments are spins alone, and a site's is that within a sphere whose radius is about 0.4 of its atom's shortest bond.", "The polarisation is averaged over about 0.1 eV.", "r²SCAN leaves the 4f electron of trivalent Ce at the Fermi level, which can make an insulator a metal. A partly filled 4f shell has several states in r²SCAN, and a calculation can end in one that is up to 0.1 eV per atom above the lowest.", "r²SCAN can give a metal moments that are too large, or that the real one lacks, and can choose the wrong order.", "The moment on Ce is the spin alone, without the orbital moment, which opposes the spin and is usually larger."], "caution": "Some of these results are doubtful; see the notes after them.", "values": {"magnetic_order": "ferromagnetic", "kind_of_order_is_decided_in_this_method": false, "net_moment_μB_per_formula_unit": 0.87, "magnetisation_T": 0.13, "site_moments_μB": {"Ce": 0.79}, "spin_polarisation_at_fermi_level_percent": 63, "list_of_orders": [{"order": "spins opposed in 2/3 of the Ce–Ce pairs at 4.77 Å and none at 6.74 Å", "energy_meV_per_magnetic_atom": -0.3}, {"order": "parallel spins", "energy_meV_per_magnetic_atom": 0}, {"order": "spins opposed in 2/3 of the Ce–Ce pairs at 4.77 Å and 1/3 at 6.74 Å", "energy_meV_per_magnetic_atom": 3.0}, {"order": "spins opposed in half of the Ce–Ce pairs at 4.77 Å and all at 6.74 Å", "energy_meV_per_magnetic_atom": 4.9}]}, "measured": ["Measured: ordered moment 0.4 μB (single crystal, for Ce, neutron scattering).", "Measured: ordered moment 0.1 μB (for Ce)."], "structure": {"cell": {"a": 6.743}, "sites": [["Ce", "4a", 0, 0, 0], ["Cu", "8c", 0.25, 0.25, 0.25], ["In", "4b", 0.5, 0.5, 0.5]], "relaxed_in": "r²SCAN", "starting_structure": "a measured one from the Crystallography Open Database"}, "ground_state": {"method": "r²SCAN", "program": "dft", "energy_above_hull_meV_per_atom": 32}, "notes_on_the_results": {"notes": ["By their coarse meshes of k-points, the list's energies can be several meV off.", "The magnetic order is undecided, since the lowest states are too close to rank with confidence. One of them has opposed spins and no net moment, and the values are for another.", "No state is clearly lower than this one, of those found from five collinear starts. The list's distances and energies, per Ce, are from rougher runs with fewer k-points, on the structure relaxed from parallel spins. With the full k-points, and relaxed only where that promised a gain, the best other state lies 0.3 meV per Ce lower. That is so slight that parallel spins are shown by convention. The list leaves out the state without moments, which lies at +126."]}}